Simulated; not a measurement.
{"formula": "Sr3Cr2O8", "space_group": "P1", "property": "Bader charges", "method": {"name": "r²SCAN+U (U = 1 eV on Cr), with Bader's analysis of the density", "program": "our DFT code", "known_error": "In our tests on over 100 crystals, our DFT code's and VASP's mean charges of an element differed by 0.01 e in the median, and by about 0.3 e at most, in perchlorates, where our DFT code's match a calculation with all the electrons."}, "notes": ["A Bader charge is not an oxidation state: in a salt it's usually smaller, and in an alloy it also counts how the atoms share the space.", "Our own script averages the atoms' charges, and gives any maximum of the density on a bond between two like atoms of a non-metal or metalloid to those atoms.", "The remaining notes are on the crystal's structure and ground state.", "r²SCAN+U can choose the wrong magnetic order, or give one to a crystal that really has none."], "structure": {"cell": {"a": 5.562, "b": 5.563, "c": 7.449, "alpha": 67.98, "beta": 68.14, "gamma": 59.99}, "sites": [["Sr", "1a", 0, 0, 0], ["Sr", "1a", 0.168, 0.2017, 0.3907], ["Sr", "1a", 0.7625, 0.7949, 0.6095], ["Cr", "1a", 0.3717, 0.4036, 0.7832], ["Cr", "1a", 0.5597, 0.5928, 0.217], ["O", "1a", 0.2244, 0.7652, 0.6968], ["O", "1a", 0.2008, 0.715, 0.3129], ["O", "1a", 0.2476, 0.3165, 0.0303], ["O", "1a", 0.2572, 0.2562, 0.6866], ["O", "1a", 0.5976, 0.6768, 0.9698], ["O", "1a", 0.693, 0.7402, 0.2971], ["O", "1a", 0.7315, 0.2824, 0.7018], ["O", "1a", 0.712, 0.2322, 0.3054]], "relaxed_in": "r²SCAN+U (U = 1 eV on Cr)", "starting_structure": "a calculated one from the Alexandria database"}, "values": {"mean_charges_e": {"Sr": 1.66, "Cr": 2.08, "O": -1.14}, "mean_basin_volumes_Å3": {"Sr": 16.4, "Cr": 7.4, "O": 14.5}}, "ground_state": {"method": "r²SCAN+U", "program": "our DFT code", "energy_above_hull_meV_per_atom": 0, "magnetic_order": "ferromagnetic"}, "notes_on_the_results": {"notes": ["The remaining notes are on the crystal's structure and ground state.", "In our tests on oxides of tetravalent or pentavalent Cr, so narrow a gap in r²SCAN with a U was typically a quarter of HSE06's. So it may be several times too narrow, though the only one that we could set against measurement was too wide."]}, "run_times": {"this_property": ["Our DFT code, r²SCAN+U single point with Bader charges (13 atoms, 252 k-points, spin-polarised): 66 s on 16 vCPUs (AMD EPYC)."]}}